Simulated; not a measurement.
{"formula": "CeAg3F8", "space_group": "R-3m", "property": "relaxed structure and formation energy", "method": {"name": "r²SCAN", "program": "dft", "known_error": "On oxides and halides in our tests, it missed measured formation enthalpies by 0.07 eV per atom and volumes by 1% on average. Its competing phases and elements may have used any of our builds. Put on one zero, their energies agreed within 0.13 meV per atom in nine of ten, but about one magnetic run in fifty ended in another state."}, "notes": ["A learned potential took the relaxation's first steps, and DFT finished it. No distortion of lower symmetry was looked for, except any that an order of spins or orbitals brings, so the crystal may be unstable against one.", "The hull is built from a list of measured and predicted phases of these elements, in the same method. Most of those were relaxed by a learned potential and then loosely by DFT, which in a few left the potential's cell as it was.", "In our tests the cohesive energies of 22 transition metals missed by 0.4 eV per atom on average, and a compound carries its elements' errors in proportion.", "The states at the Fermi level are averaged over about 0.1 eV.", "A label such as F1 counts that element's sites, in the structure's order.", "The formation energy is relative to fcc Ag, fcc Ce and F₂ molecules.", "r²SCAN leaves the 4f electron of trivalent Ce at the Fermi level, which can make an insulator a metal. A partly filled 4f shell has several states in r²SCAN, and a calculation can end in one that is up to 0.1 eV per atom above the lowest.", "Without a U, r²SCAN can turn an insulating oxide or halide with moments into a metal.", "r²SCAN can give a metal moments that are too large, or that the real one lacks, and can choose the wrong order."], "values": {"formation_energy_eV_per_atom": -2.381, "energy_above_hull_meV_per_atom": 21, "cohesive_energy_eV_per_atom": 4.02, "band_gap_eV": 0.0, "states_at_fermi_level_per_eV_per_atom": 0.6, "unenhanced_sommerfeld_coefficient_mJ_per_K2_per_mol_of_atoms": 1.42, "density_g_per_cm3": 5.94, "volume_Å3_per_atom": 14.35, "magnetic_order": "ferromagnetic", "kind_of_order_is_decided_in_this_method": true, "net_moment_μB_per_formula_unit": 1.0, "dimensions_of_bonding": 3, "is_polar": false, "nearest_neighbours_Å": {"Ce–F": 2.25, "Ag–F": 2.29}, "neighbours": {"Ag": "8 F (2 at 2.29, 2 at 2.46 and 4 at 2.53 Å) [AgF₈ cube]", "Ce": "8 F (2 at 2.25 and 6 at 2.30 Å) [CeF₈ cube]", "F1": "1 Ce at 2.25 Å and 3 Ag at 2.46 Å", "F2": "3 Ag (1 at 2.29 and 2 at 2.53 Å) and 1 Ce at 2.30 Å"}, "shortest_distances_of_other_pairs_Å": {"Ag–Ag": 3.85, "Ag–Ce": 3.85}, "lowest_mixture_of_other_formulas": [{"formula": "Ce6Ag7F31", "space_group": "R-3", "share_of_atoms": 0.611, "formation_energy_eV_per_atom": -3.12, "structure_is_by_analogy": true}, {"formula": "Ag3F4", "space_group": "I-42d", "share_of_atoms": 0.243, "formation_energy_eV_per_atom": -1.241, "structure_is_by_analogy": true}, {"formula": "AgF2", "space_group": "Pbca", "share_of_atoms": 0.146, "formation_energy_eV_per_atom": -1.328, "structure_is_from": "the Materials Project"}], "energy_above_that_mixture_meV_per_atom": 21}, "structure": {"cell": {"a": 8.051, "c": 9.201}, "sites": [["Ag", "9d", 0.5, 0, 0.5], ["Ce", "3b", 0, 0, 0.5], ["F", "6c", 0, 0, 0.2555], ["F", "18h", 0.155, 0.845, 0.5849]], "relaxed_in": "r²SCAN", "before_relaxation": {"source": "a calculated one from the Alexandria database", "space_group": "Pm-3m", "cell": {"a": 5.641}, "sites": [["Ag", "3c", 0, 0.5, 0.5], ["Ce", "1a", 0, 0, 0], ["F", "8g", 0.2359, 0.2359, 0.2359]]}}, "notes_on_the_results": {"notes": ["The crystal's relaxation began in space group Pm-3m with 12 atoms in the primitive cell, and didn't keep that symmetry.", "Through its 8 F, Ag shares edges with 8 Ag and 4 Ce. Through its 8 F, Ce shares edges with 12 Ag.", "No other structure of this formula was found to lie lower.", "The starting structure's symmetry leaves electrons in a partly filled degenerate level, so strains that split it were tried too, and led to this state.", "Its Fermi level lies about 0.2 eV below a gap of about 0.7 eV, with 1 hole between them for every 12 atoms."]}, "run_times": {"relaxation_and_ground_state": ["The learned potential PET-MAD, first guess at the structure, which DFT may not use (12 atoms): 9 s on 4 vCPUs (AMD EPYC).", "r²SCAN single point, 23 runs: from 8 s (12 atoms, 108 k-points, light settings) to 67 s (24 atoms, 64 k-points, spin-polarised, light settings) on 4 vCPUs (Intel Xeon), summing to 8.8 min.", "r²SCAN single point, 3 runs (spin-polarised): from 15 s (24 atoms, 4×4×4 k-mesh, light settings) to 51 s (24 atoms, 7×7×7 k-mesh) on 16 vCPUs (Intel Xeon), summing to 84 s.", "r²SCAN relaxation, 5 runs (spin-polarised): from 8 s (12 atoms, 256 k-points, 5 steps) to 38 s (24 atoms, 5×5×5 k-mesh, 9 steps) on 16 vCPUs (Intel Xeon), summing to 2.1 min.", "r²SCAN single point with band energies, 2 runs (12 atoms, 540 k-points, spin-polarised): 22 s (bands at 41 k-points) and 25 s (bands at 155 k-points) on 16 vCPUs (Intel Xeon).", "Together these used 1.7 vCPU-hours."]}}